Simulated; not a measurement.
{"series": "Selective deposition: each precursor, with no inhibitor, on two surfaces. The first is bare tetragonal W₂N(001), of the β-Mo₂N type, and the second is amorphous SiO₂ with 4.1 OH per nm²", "what_changes": "the precursor", "about": "These values are gathered from the members' own records, and the series may have further members that aren't given here. A pair of members is compared in the methods that have both. The methods disagree on it if two put it in opposite orders, each by more than any stated margin, and it's otherwise too close to tell if one is within that margin. Signs are counted likewise. A percentage is null where the mean size is within the margin. Agreement between methods doesn't show that they're right.", "quantities": [{"quantity": "log₁₀ of the precursor's uptake on the first surface over that on the second, at 250 °C", "methods_and_checks": ["Plane-wave PAW DFT, on periodic slabs. Learned potentials quenched any glass and proposed the poses and paths, and r²SCAN+rVV10 refined the lowest, so it gives the structures, bond lengths and charges. The other functionals' energies are single points on those structures, with hybrids only where the slab has a gap. A lower pose or path may exist, and only a few sorts of first reaction were searched. Rates are by transition-state theory, with the precursor at 10 Pa, and some vibrations only estimated. They can't exceed the collisions, so methods that reach that limit agree whatever their barriers. The precursor's uptake is how often an empty site gains it for at least a second. Where the bound molecule stays that long, every collision is assumed to count, less any that a calculated saddle before that state turns back. Otherwise it's the collisions times the chance of its likeliest reaction that leaves its central atom there. It has a range where a product can fall back or carry that atom off, or where the whole molecule, if it ignored its neighbours, would fill most sites but leaves within a second, as the further step that uses that state up takes a second or no time. Where r²SCAN+rVV10 has a by-product leave within that second, its calculated exit is the further step, and gives no range. A method that gives a member such a range has no value for it, so the tallies leave it out, and can overstate the agreement. An H that splits off on a metal is assumed not to return. rev-vdW-DF2 and optB88-vdW are close kin, so their agreement shows little. A star marks what is bound to the surface, and ·H a molecule or ligand that has taken up a hydrogen. This method's transition states missed our check against measurements: r²SCAN+rVV10 put 18 of 19, mostly of small molecules on silicon and metals, lower against the gas than experiments do, and was off by 0.38 eV on average (76% of their mean size, or 3.7 decades in a rate at 250 °C), and rev-vdW-DF2 by 0.30 eV (59%). A second check judged r²SCAN+rVV10's mean errors by pass marks that we fixed beforehand. Its measurements are mostly of small molecules, and its desorptions mostly of weakly bound ones, near 200 K. The 55 free-energy barriers to desorption from metals were 22% off, mostly too high, which passes, but is no better than guessing one value for all (rev-vdW-DF2 was 30% off, mostly too low, and misses). Without Au and Ag r²SCAN+rVV10's error is 32%, which would miss. The 31 on bare oxides and graphite were 18% off, which passes (rev-vdW-DF2 was 29% off, and misses). The 20 prefactors of desorption were 1.5 decades off, mostly too high, which only just passes, but is no better than guessing one value for all. The 16 free-energy barriers to a first reaction on metals were 26% off, mostly too low, which misses (rev-vdW-DF2 was 26% off, mostly too low, and misses). The 14 free-energy barriers to a layer's decomposition on metals were 51% off, mostly too high, which misses, and is no better than guessing one value for all (rev-vdW-DF2 was 50% off, and misses). The worst was four times too high, in a perfect layer that left its fragments no free site, and 3 more layers gave no value. The 10 chances that a precursor reacts at a collision were 4.2 decades off, too high in 8, which misses, and is no better than guessing one value for all (rev-vdW-DF2 was 4.0 decades off, too high in 8, and misses). About half of those references are our estimates from the dose that saturates a face, whereas the calculation is for its best site. The 12 chances that H₂ or CH₄ reacts at a collision with a metal were 1.6 decades off, too high in 12, which passes (rev-vdW-DF2 was 1.0 decades off, too high in 10, and passes). The 43 full layers' densities were 27% off, which misses. On metals the outcome was right for 42 of 43 molecules that react on heating, and 18 of 27 that leave whole, which misses. Another 5 of its slowest cases hadn't ended. No rate was checked for a precursor of Mo, Ru or Hf, on a native oxide, or for any precursor on a layer. Such calculations failed our test of whether they predict a measured selectivity. A kinetic rule, which we fixed beforehand, turned their energies into a call of growth on one surface, on the other, or with no selectivity. It was right for 22 of 50 published cases (44%), where always saying “no selectivity” is right for 25. Of the 25 selective cases it got 6 and had 3 backwards, and it called 9 of the other 25 selective. Where all the functionals agreed it was right for 19 of 38. On 24 further cases it got 11, as does that same guess. This tests the slabs, the energies and that rule together, and says nothing of any one energy's accuracy. The simpler comparisons of rates that are given here weren't tested themselves, and neither they nor the methods' agreement should be read as a forecast of whether or where a film grows. Each surface is one small, ideal patch, which is taken to stay as it is. A rate is that of the most reactive site that was found, however scarce, so a face with few such sites can seem as reactive as one with many. Steps, grain boundaries, dirt, later reactions, the precursor's decomposition in the gas and the growth of nuclei are left out, so a ratio of first steps' rates isn't a film's selectivity."], "members": [{"member": "HfCl₄ [hafnium tetrachloride]", "note": "By r²SCAN+rVV10, on W₂N(001) the precursor binds by 4.8 eV and stays, and is assumed to be taken up at every collision, which is an upper limit, as any barrier on its way in is left out. On SiO₂ the precursor is taken up by reacting (O–H* + HfCl₄ → O–HfCl₃* + HCl), at about 10^4 s⁻¹. Its calculated uptake is within tenfold on the two by all 3 methods. It's over 1 s⁻¹ on both by all 3 methods.", "r²SCAN+rVV10": 0.0, "rev-vdW-DF2": 0.4, "optB88-vdW": 0.0}, {"member": "Mo(CO)₆ [hexacarbonylmolybdenum]", "note": "By r²SCAN+rVV10, on W₂N(001) the precursor binds by 4.7 eV and stays, and is assumed to be taken up at every collision, which is an upper limit, as any barrier on its way in is left out. On SiO₂ the precursor is taken up by reacting (Mo(CO)₆ → Mo(CO)₅* + CO), at about 10^-5 s⁻¹. Its calculated uptake is at least tenfold faster on W₂N(001) by all 3 methods. Its binding on W₂N(001) has these doubts. The program warned of the electronic state or energy of the bound molecule (changed order).", "r²SCAN+rVV10": 8.8, "rev-vdW-DF2": 10.3, "optB88-vdW": 6.6}, {"member": "MoCl₅ [molybdenum pentachloride]", "note": "By r²SCAN+rVV10, on W₂N(001) the precursor binds by 8.2 eV and stays, and is assumed to be taken up at every collision, which is an upper limit, as any barrier on its way in is left out. On SiO₂ the precursor is taken up by reacting (O–H* + MoCl₅ → O–MoCl₄* + HCl), at about 10^3 s⁻¹. Its calculated uptake is at least tenfold faster on W₂N(001) by r²SCAN+rVV10 and rev-vdW-DF2, but within tenfold on the two by optB88-vdW. It's over 1 s⁻¹ on both by all 3 methods. Its reaction on SiO₂ has these doubts. Another proposed path, which might be lower, came to nothing in DFT.", "r²SCAN+rVV10": 1.0, "rev-vdW-DF2": 2.0, "optB88-vdW": 0.0}, {"member": "Ru(tmm)(CO)₃ [tricarbonyl(trimethylenemethane)ruthenium]", "note": "By r²SCAN+rVV10, on W₂N(001) the precursor binds by 5.3 eV and stays, and is assumed to be taken up at every collision, which is an upper limit, as any barrier on its way in is left out. On W₂N(001) its bound state already has a bond far longer than in the gas, and so is partly reacted. On SiO₂ the precursor is taken up by reacting (O–H* + Ru(tmm)(CO)₃ → O–Ru(CO)₃(tmm·H)*), at about 10^-4 s⁻¹. Its calculated uptake is at least tenfold faster on W₂N(001) by all 3 methods. Its binding on W₂N(001) has these doubts. The bound molecule has a bond far longer than in the gas (Ru–C, by 73%), so it's only loosely called whole. Its binding, and the barriers that count from it, are those of a molecule that has already opened or partly come apart. Its reaction on SiO₂ has these doubts. Its reaction energy is that of a lower form of the product, to which no way was calculated.", "r²SCAN+rVV10": 8.0}, {"member": "RuO₄ [ruthenium tetroxide]", "note": "By r²SCAN+rVV10, on W₂N(001) the precursor binds by 11.5 eV and stays, and is assumed to be taken up at every collision, which is an upper limit, as any barrier on its way in is left out. On SiO₂ the precursor is taken up by reacting (O–H* + RuO₄ → O–RuO₃(OH)*), at under 10^-10 s⁻¹, or at about 10^-6 s⁻¹ if that product, which can fall back, is used up at once. Its calculated uptake is at least tenfold faster on W₂N(001) by all 3 methods."}], "agreement": {"margin": 1.0, "all methods": {"on_each_member's_sign": {"agree": 1, "disagree": 0, "too_close_to_tell": 2}, "on_each_pair's_order": {"agree": 2, "disagree": 0, "too_close_to_tell": 1}}, "rev-vdW-DF2 against r²SCAN+rVV10": {"on_each_member's_sign": {"agree": 1, "disagree": 0, "too_close_to_tell": 2}, "on_each_pair's_order": {"agree": 2, "disagree": 0, "too_close_to_tell": 1}, "mean_difference": 0.967, "mean_absolute_difference_as_percent_of_the_mean_size": 29.6, "mean_absolute_difference_in_changes_between_members_as_percent_of_their_mean_size": 12.5}, "optB88-vdW against r²SCAN+rVV10": {"on_each_member's_sign": {"agree": 1, "disagree": 0, "too_close_to_tell": 2}, "on_each_pair's_order": {"agree": 2, "disagree": 0, "too_close_to_tell": 1}, "mean_difference": -1.07, "mean_absolute_difference_as_percent_of_the_mean_size": 32.7, "mean_absolute_difference_in_changes_between_members_as_percent_of_their_mean_size": 25.0}}}, {"quantity": "the precursor's binding energy on the first clean surface less that on the second, in eV, which is negative where the first binds it more strongly", "methods_and_checks": ["Plane-wave PAW DFT, on periodic slabs. Learned potentials quenched any glass and proposed the poses and paths, and r²SCAN+rVV10 refined the lowest, so it gives the structures, bond lengths and charges. The other functionals' energies are single points on those structures, with hybrids only where the slab has a gap. A lower pose or path may exist, and only a few sorts of first reaction were searched. This method's transition states missed our check against measurements: r²SCAN+rVV10 put 18 of 19, mostly of small molecules on silicon and metals, lower against the gas than experiments do, and was off by 0.38 eV on average (76% of their mean size, or 3.7 decades in a rate at 250 °C), and rev-vdW-DF2 by 0.30 eV (59%). A second check judged r²SCAN+rVV10's mean errors by pass marks that we fixed beforehand. Its measurements are mostly of small molecules, and its desorptions mostly of weakly bound ones, near 200 K. The 55 free-energy barriers to desorption from metals were 22% off, mostly too high, which passes, but is no better than guessing one value for all (rev-vdW-DF2 was 30% off, mostly too low, and misses). Without Au and Ag r²SCAN+rVV10's error is 32%, which would miss. The 31 on bare oxides and graphite were 18% off, which passes (rev-vdW-DF2 was 29% off, and misses). The 20 prefactors of desorption were 1.5 decades off, mostly too high, which only just passes, but is no better than guessing one value for all. The 16 free-energy barriers to a first reaction on metals were 26% off, mostly too low, which misses (rev-vdW-DF2 was 26% off, mostly too low, and misses). The 14 free-energy barriers to a layer's decomposition on metals were 51% off, mostly too high, which misses, and is no better than guessing one value for all (rev-vdW-DF2 was 50% off, and misses). The worst was four times too high, in a perfect layer that left its fragments no free site, and 3 more layers gave no value. The 10 chances that a precursor reacts at a collision were 4.2 decades off, too high in 8, which misses, and is no better than guessing one value for all (rev-vdW-DF2 was 4.0 decades off, too high in 8, and misses). About half of those references are our estimates from the dose that saturates a face, whereas the calculation is for its best site. The 12 chances that H₂ or CH₄ reacts at a collision with a metal were 1.6 decades off, too high in 12, which passes (rev-vdW-DF2 was 1.0 decades off, too high in 10, and passes). The 43 full layers' densities were 27% off, which misses. On metals the outcome was right for 42 of 43 molecules that react on heating, and 18 of 27 that leave whole, which misses. Another 5 of its slowest cases hadn't ended. No rate was checked for a precursor of Mo, Ru or Hf, on a native oxide, or for any precursor on a layer. These are calculated steps on ideal slabs, and no forecast of whether or where a film grows, even where the methods agree. A rule that we built on such steps called 22 of 50 published cases of selective deposition rightly (44%), where always saying “no selectivity” gets 25."], "members": [{"member": "HfCl₄ [hafnium tetrachloride]", "r²SCAN+rVV10": -3.43, "rev-vdW-DF2": -2.97, "optB88-vdW": -2.68}, {"member": "Mo(CO)₆ [hexacarbonylmolybdenum]", "note": "Its binding on W₂N(001) has these doubts. The program warned of the electronic state or energy of the bound molecule (changed order).", "r²SCAN+rVV10": -3.93, "rev-vdW-DF2": -3.05, "optB88-vdW": -2.65}, {"member": "MoCl₅ [molybdenum pentachloride]", "r²SCAN+rVV10": -7.13, "rev-vdW-DF2": -6.25, "optB88-vdW": -5.94}, {"member": "Ru(tmm)(CO)₃ [tricarbonyl(trimethylenemethane)ruthenium]", "note": "Its binding on W₂N(001) has these doubts. The bound molecule has a bond far longer than in the gas (Ru–C, by 73%), so it's only loosely called whole. Its binding, and the barriers that count from it, are those of a molecule that has already opened or partly come apart.", "r²SCAN+rVV10": -4.41, "rev-vdW-DF2": -3.58, "optB88-vdW": -3.11}, {"member": "RuO₄ [ruthenium tetroxide]", "r²SCAN+rVV10": -10.82, "rev-vdW-DF2": -9.61, "optB88-vdW": -9.55}], "agreement": {"margin": 0.05, "all methods": {"on_each_member's_sign": {"agree": 5, "disagree": 0}, "on_each_pair's_order": {"agree": 9, "disagree": 0, "too_close_to_tell": 1}}, "rev-vdW-DF2 against r²SCAN+rVV10": {"on_each_member's_sign": {"agree": 5, "disagree": 0}, "on_each_pair's_order": {"agree": 10, "disagree": 0}, "mean_difference": 0.852, "mean_absolute_difference_as_percent_of_the_mean_size": 14.3, "mean_absolute_difference_in_changes_between_members_as_percent_of_their_mean_size": 8.6}, "optB88-vdW against r²SCAN+rVV10": {"on_each_member's_sign": {"agree": 5, "disagree": 0}, "on_each_pair's_order": {"agree": 9, "disagree": 0, "too_close_to_tell": 1}, "mean_difference": 1.16, "mean_absolute_difference_as_percent_of_the_mean_size": 19.5, "mean_absolute_difference_in_changes_between_members_as_percent_of_their_mean_size": 6.6}}}]}